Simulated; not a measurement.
{"material": "YRh₅ on Si(111)", "family": "metallic compounds on silicon and germanium", "design": {"semiconductor": "Si", "face": "(111)", "contact": "YRh5"}, "name": "YRh₅ on Si(111)", "semiconductor": "Si", "semiconductor_face": "(111)", "contact": "YRh5", "contact_structure": "relaxed from COD 1523668", "contact_space_group": "P6/mmm", "spin": "none, so any magnetic order is left out", "terminating_element": null, "segregated_element": null, "method": "Periodic cells of alternating semiconductor and contact, each with two interfaces and its own orientation of the contact, which takes the strain. The learned potential PET-MAD chose each cell's endings and arrangement. Our DFT code then relaxed all but the semiconductor's middle in r²SCAN (PAW, 480 eV). A barrier joins r²SCAN's Fermi level to the bulk's HSE06 band edges through the electrostatic potential in that middle, with spin–orbit coupling in the valence edge. It and the interface energy are means of the cell's two interfaces. The interface energy is against the bulk semiconductor and the strained contact, whose strain energy is the learned potential's, at the chemical potentials given, and against the pure element for any added atoms. A relaxation has settled once its forces are under 0.12 eV/Å and the next step promises under 0.03 eV, or once they are under 0.35 eV/Å and two steps have gained under 0.03 eV.", "check_against_measurements": {"summary": "This method failed its comparison with measurements on such contacts. Against published barriers of 12 compound contacts on Si and Ge, half of them sputtered nitrides and most with one reading, it was 0.30 eV off (root mean square). The difference between two contacts was 0.36 eV off, which is worse than the 0.26 eV of predicting none, and had the right sign in only 7 of 18 pairs that differ by 0.2 eV or more. Three of the nitrides, including the worst miss, had an amorphous layer at the interface, which the calculation lacks, but it fails without them too. SiGe and interface energies are unchecked. So these values are this method's, and aren't known to be a real contact's.", "properties": {}}, "notes": ["every interface is clean and at 0 K; the search lets the outer 3 to 4 Å of each crystal mix, which for a reactive metal can take up most or all of the contact, as that may be only 11 Å thick", "the search is short and can miss the lowest arrangement, and the barriers have no image lowering or band bending", "the k-mesh is shifted to leave out the zone's centre, so states at a band's very edge aren't sampled; a negative barrier means that the Fermi level lies in the band, and its size is rough", "VASP supplied the band edges' small steps from the k-mesh to the true extrema, and the spin–orbit shift"], "caution": "Some of these results are doubtful; see the notes after them.", "electron_barrier_eV": 0.53, "hole_barrier_eV": 0.59, "hse06_band_gap_eV": 1.12, "interface_energy_J_per_m2": -3.22, "values_are": "means over the cells", "cells_without_a_result": 0, "barrier_standard_error_eV": 0.07, "barrier_standard_error_is": "from the 0.14 eV by which such a contact's cells usually scatter", "chemical_potentials_against_the_elements_eV": {"Si": 0.0, "Y": -0.98, "Rh": -0.2}, "cells": [{"contact_face": "(10-10)", "contact_strains_percent": [4.0, -0.2], "area_angstrom2": 115.3, "formula": "Rh95Si145Y17", "electron_barrier_eV": 0.54, "hole_barrier_eV": 0.58, "interface_energy_J_per_m2": -3.36, "depth_of_the_deepest_atom_whose_bonding_differs_from_the_bulks_angstrom": 4.1, "k_mesh": [4, 2, 1], "largest_force_eV_per_angstrom": 0.071, "relaxation_settled": true, "thickest_mixed_layer_angstrom": 5.7, "contact_atoms": 112, "contact_atoms_over_3.6_angstrom_from_the_semiconductors": 36, "structure_from_the_learned_potential": {"lattice_angstrom": [[-1.923, 9.993, 0.0], [-11.539, 0.0, 0.0], [5.029, 2.814, 38.729]], "species": ["Y", "Y", "Y", "Y", "Y", "Rh", "Rh", "Rh", "Rh", "Rh", "Si", "Si", "Si", "Si", "Rh", "Si", "Rh", "Si", "Si", "Si", "Rh", "Rh", "Rh", "Rh", "Rh", "Rh", "Si", "Si", "Si", "Rh", "Rh", "Si", "Y", "Si", "Rh", "Si", "Rh", "Si", "Si", "Si", "Si", "Rh", "Y", "Rh", "Rh", "Rh", "Rh", "Rh", "Rh", "Si", "Si", "Si", "Si", "Si", "Si", "Si", "Si", "Si", "Si", "Si", "Si", "Si", "Si", "Si", "Si", "Si", "Si", "Si", "Si", "Si", "Si", "Si", "Si", "Si", "Si", "Si", "Si", "Si", "Si", "Si", "Si", "Si", "Si", "Si", "Si", "Si", "Si", "Si", "Si", "Si", "Si", "Si", "Si", "Si", "Si", "Si", "Si", "Si", "Si", "Si", "Si", "Si", "Si", "Si", "Si", "Si", "Si", "Si", "Si", "Si", "Si", "Si", "Si", "Si", "Si", "Si", "Si", "Si", "Si", "Si", "Si", "Si", "Si", "Si", "Si", "Si", "Si", "Si", "Si", "Si", "Si", "Si", "Si", "Si", "Si", "Si", "Si", "Si", "Si", "Si", "Si", "Si", "Si", "Si", "Si", "Si", "Si", "Si", "Si", "Si", "Si", "Si", "Si", "Si", "Si", "Si", "Si", "Rh", "Rh", "Rh", "Rh", "Rh", "Rh", "Rh", "Si", "Si", "Si", "Si", "Si", "Si", "Rh", "Si", "Rh", "Si", "Si", "Rh", "Si", "Rh", "Rh", "Rh", "Rh", "Si", "Rh", "Rh", "Rh", "Rh", "Si", "Rh", "Si", "Rh", "Si", "Si", "Si", "Si", "Si", "Si", "Rh", "Rh", "Rh", "Rh", "Rh", "Rh", "Y", "Y", "Y", "Y", "Y", "Rh", "Rh", "Rh", "Rh", "Rh", "Rh", "Rh", "Rh", "Rh", "Rh", "Rh", "Rh", "Rh", "Rh", "Rh", "Rh", "Rh", "Rh", "Rh", "Rh", "Y", "Y", "Y", "Y", "Y", "Rh", "Rh", "Rh", "Rh", "Rh", "Rh", "Rh", "Rh", "Rh", "Rh", "Rh", "Rh", "Rh", "Rh", "Rh", "Rh", "Rh", "Rh", "Rh", "Rh", "Rh", "Rh", "Rh", "Rh", "Rh"], "cartesian_positions_angstrom": [[-12.916, 9.874, -15.48], [-3.113, 5.777, -15.393], [-4.264, 2.083, -15.249], [-7.956, 8.609, -15.123], [-9.806, 3.402, -15.257], [-1.419, 3.15, -15.036], [-5.997, 4.645, -14.978], [-8.145, 0.722, -14.943], [-9.728, 6.265, -15.22], [-4.868, 9.143, -14.515], [-6.963, 2.543, -14.338], [-1.688, 1.079, -14.002], [-5.498, 6.857, -13.87], [-7.833, 5.773, -14.081], [-12.046, 5.329, -13.58], [-11.88, 7.116, -15.184], [-11.052, 8.451, -13.36], [-9.433, 0.813, -13.043], [-2.205, 3.632, -12.92], [-6.332, 9.17, -12.66], [-4.386, 4.924, -12.788], [-11.408, 2.217, -12.826], [-6.211, 0.875, -12.729], [-7.386, 3.992, -12.647], [-7.124, 7.02, -12.089], [-3.291, 1.164, -12.224], [-9.672, 3.731, -12.334], [-2.304, 6.046, -12.247], [-4.97, 2.837, -11.983], [-9.721, 6.116, -12.372], [-4.289, 7.655, -11.948], [-8.914, 8.569, -12.067], [-2.083, 9.281, -11.834], [-11.366, 7.499, -11.189], [-8.465, 0.072, -10.905], [-6.757, 1.7, -10.563], [-2.925, 3.835, -10.684], [-10.455, 1.617, -10.664], [-4.232, 5.823, -10.495], [-4.813, 9.586, -10.5], [-8.254, 5.373, -10.574], [-6.032, 4.283, -10.305], [-11.621, 4.513, -10.45], [-8.664, 3.066, -10.291], [-1.213, 1.38, -10.084], [-1.91, 6.81, -10.075], [-4.617, 1.746, -9.691], [-5.764, 7.422, -9.639], [-9.337, 7.384, -9.895], [-7.896, 0.013, -8.496], [-1.998, 3.321, -8.451], [-0.095, 0.187, -8.371], [-11.541, 6.728, -8.435], [-5.687, 3.392, -8.174], [-3.833, 6.698, -8.216], [-3.932, -0.083, -8.253], [-9.625, 3.312, -8.163], [-7.716, 6.602, -8.246], [-5.938, 1.063, -7.588], [-1.923, 7.939, -7.602], [-2.038, 1.135, -7.499], [-7.7, 4.4, -7.425], [-11.588, 4.473, -7.491], [-3.78, 4.481, -7.406], [-5.854, 7.778, -7.361], [-9.7, 1.108, -7.416], [-9.668, 7.882, -7.483], [-7.693, 4.442, -5.104], [-9.616, 7.773, -5.104], [-9.616, 1.11, -5.104], [-3.846, 4.442, -5.104], [-5.77, 7.773, -5.104], [-5.77, 1.11, -5.104], [-11.539, 4.442, -5.104], [-1.923, 7.773, -5.104], [-1.923, 1.11, -5.104], [-5.77, 5.552, -4.318], [-7.693, 8.883, -4.318], [-7.693, 2.221, -4.318], [-1.923, 5.552, -4.318], [-3.846, 8.883, -4.318], [-3.846, 2.221, -4.318], [-9.616, 5.552, -4.318], [-11.539, 8.883, -4.318], [-11.539, 2.221, -4.318], [-5.77, 5.552, -1.963], [-7.693, 8.883, -1.963], [-7.693, 2.221, -1.963], [-1.923, 5.552, -1.963], [-3.846, 8.883, -1.963], [-3.846, 2.221, -1.963], [-9.616, 5.552, -1.963], [-11.539, 8.883, -1.963], [-11.539, 2.221, -1.963], [-3.846, 6.662, -1.178], [-5.77, 9.993, -1.178], [-5.77, 3.331, -1.178], [-11.539, 6.662, -1.178], [-1.923, 9.993, -1.178], [-1.923, 3.331, -1.178], [-7.693, 6.662, -1.178], [-9.616, 9.993, -1.178], [-9.616, 3.331, -1.178], [-3.846, 6.662, 1.178], [-5.77, 9.993, 1.178], [-5.77, 3.331, 1.178], [-11.539, 6.662, 1.178], [-1.923, 9.993, 1.178], [-1.923, 3.331, 1.178], [-7.693, 6.662, 1.178], [-9.616, 9.993, 1.178], [-9.616, 3.331, 1.178], [-1.923, 7.773, 1.963], [-1.923, 1.11, 1.963], [-3.846, 4.442, 1.963], [-9.616, 7.773, 1.963], [-9.616, 1.11, 1.963], [-11.539, 4.442, 1.963], [-5.77, 7.773, 1.963], [-5.77, 1.11, 1.963], [-7.693, 4.442, 1.963], [-1.923, 7.773, 4.318], [-1.923, 1.11, 4.318], [-3.846, 4.442, 4.318], [-9.616, 7.773, 4.318], [-9.616, 1.11, 4.318], [-11.539, 4.442, 4.318], [-5.77, 7.773, 4.318], [-5.77, 1.11, 4.318], [-7.693, 4.442, 4.318], [-11.539, 8.883, 5.104], [-11.539, 2.221, 5.104], [-1.923, 5.552, 5.104], [-7.693, 8.883, 5.104], [-7.693, 2.221, 5.104], [-9.616, 5.552, 5.104], [-3.846, 8.883, 5.104], [-3.846, 2.221, 5.104], [-5.77, 5.552, 5.104], [-11.628, 2.516, 7.362], [-9.532, 5.671, 7.469], [-7.682, 8.882, 7.452], [-11.565, 8.854, 7.473], [-3.797, 2.269, 7.414], [-3.754, 8.995, 7.502], [-7.61, 2.193, 7.476], [-5.672, 5.629, 7.525], [-1.904, 5.663, 7.529], [-11.495, 0.291, 8.064], [-7.698, -0.05, 8.22], [-9.566, 3.347, 7.939], [-7.608, 6.686, 8.28], [-3.884, 0.06, 8.19], [-5.699, 3.371, 8.22], [-2.068, 3.475, 8.466], [-11.448, 6.542, 8.525], [-3.962, 6.559, 8.925], [-1.967, 7.844, 8.768], [-10.102, -0.068, 9.996], [-11.795, 2.228, 9.779], [-10.042, 4.699, 9.814], [-4.634, 8.747, 9.916], [-5.281, 4.898, 10.106], [-7.542, 1.129, 10.393], [-9.667, 8.818, 10.426], [-3.914, 1.084, 10.339], [-0.881, 0.068, 10.56], [-7.445, 6.04, 10.574], [-9.482, 2.336, 10.408], [-12.199, 4.482, 10.652], [-2.797, 3.298, 10.825], [-5.73, 2.638, 10.622], [-11.188, 7.046, 10.873], [-6.328, 8.82, 11.675], [-12.871, 8.416, 11.822], [-7.79, 3.788, 11.485], [-3.564, 5.075, 12.468], [-2.594, 0.617, 12.175], [-8.446, 7.716, 12.062], [-5.653, 6.683, 12.173], [-5.49, 0.741, 12.336], [-9.593, 5.564, 12.075], [-10.746, 9.365, 12.539], [-11.39, 0.625, 12.714], [-3.065, 6.962, 11.236], [-10.611, 3.334, 12.225], [-7.713, 1.541, 12.746], [-1.226, 5.314, 12.662], [-1.372, 2.717, 12.726], [-5.155, 3.519, 12.697], [-4.076, 8.432, 12.932], [-11.231, 7.097, 13.541], [-3.911, 1.742, 13.839], [-8.762, 3.755, 13.702], [-7.103, 7.377, 14.014], [-12.163, 9.32, 14.464], [-6.886, 5.07, 13.981], [-9.268, 1.562, 14.49], [-9.253, 6.237, 14.39], [-2.806, 3.702, 14.484], [-13.678, 7.64, 13.992], [-5.85, 9.376, 14.432], [-4.508, 6.369, 15.174], [-9.174, 9.249, 15.035], [-1.306, 0.645, 15.201], [-11.408, 4.173, 14.963], [-6.256, 2.742, 15.256], [-1.916, 5.632, 16.186], [-6.906, 7.647, 16.279], [-12.067, 9.847, 16.66], [-3.837, 1.684, 16.194], [-8.761, 3.923, 16.007], [-1.675, 3.08, 17.025], [-6.676, 5.162, 17.062], [-11.444, 7.308, 15.928], [-4.998, 9.28, 17.192], [-8.119, 1.459, 17.005], [-10.554, 2.35, 17.068], [-4.027, 4.229, 17.024], [-9.054, 6.327, 17.061], [-2.473, 8.1, 16.821], [-5.618, 0.068, 17.25], [-11.28, 4.888, 17.623], [-4.674, 6.806, 17.882], [-9.911, 8.78, 17.727], [-0.828, 0.63, 17.919], [-5.926, 2.629, 17.961], [-8.788, 3.906, 19.155], [-2.149, 5.604, 19.08], [-7.207, 7.6, 19.227], [-12.019, 9.981, 19.57], [-3.491, 1.786, 19.237], [-11.791, 2.807, 19.256], [-5.351, 4.76, 19.213], [-10.41, 6.71, 19.162], [-3.28, 8.516, 19.268], [-7.159, 0.786, 19.242], [-11.322, 4.881, 20.727], [-4.371, 6.613, 20.699], [-9.576, 8.705, 20.535], [-1.134, 0.76, 20.714], [-6.466, 2.846, 20.555], [-10.618, 2.398, 21.587], [-4.172, 4.004, 21.376], [-9.113, 6.252, 21.36], [-2.731, 8.34, 21.864], [-5.713, 0.321, 21.353], [-8.251, 1.175, 21.607], [-1.687, 3.241, 21.378], [-6.651, 5.372, 21.343], [-11.763, 7.433, 21.29], [-5.141, 9.156, 20.908], [-8.439, 3.722, 22.287], [-2.161, 5.701, 22.087], [-7.006, 7.877, 22.19], [-12.252, 9.883, 22.555], [-3.478, 1.463, 22.144]]}, "structure_relaxed_in_r2scan": {"lattice_angstrom": [[-1.923, 9.993, 0.0], [-11.539, 0.0, 0.0], [4.999, 2.86, 38.707]], "species": ["Y", "Y", "Y", "Y", "Y", "Rh", "Rh", "Rh", "Rh", "Rh", "Si", "Si", "Si", "Si", "Rh", "Si", "Rh", "Si", "Si", "Si", "Rh", "Rh", "Rh", "Rh", "Rh", "Rh", "Si", "Si", "Si", "Rh", "Rh", "Si", "Y", "Si", "Rh", "Si", "Rh", "Si", "Si", "Si", "Si", "Rh", "Y", "Rh", "Rh", "Rh", "Rh", "Rh", "Rh", "Si", "Si", "Si", "Si", "Si", "Si", "Si", "Si", "Si", "Si", "Si", "Si", "Si", "Si", "Si", "Si", "Si", "Si", "Si", "Si", "Si", "Si", "Si", "Si", "Si", "Si", "Si", "Si", "Si", "Si", "Si", "Si", "Si", "Si", "Si", "Si", "Si", "Si", "Si", "Si", "Si", "Si", "Si", "Si", "Si", "Si", "Si", "Si", "Si", "Si", "Si", "Si", "Si", "Si", "Si", "Si", "Si", "Si", "Si", "Si", "Si", "Si", "Si", "Si", "Si", "Si", "Si", "Si", "Si", "Si", "Si", "Si", "Si", "Si", "Si", "Si", "Si", "Si", "Si", "Si", "Si", "Si", "Si", "Si", "Si", "Si", "Si", "Si", "Si", "Si", "Si", "Si", "Si", "Si", "Si", "Si", "Si", "Si", "Si", "Si", "Si", "Si", "Si", "Si", "Si", "Si", "Si", "Si", "Rh", "Rh", "Rh", "Rh", "Rh", "Rh", "Rh", "Si", "Si", "Si", "Si", "Si", "Si", "Rh", "Si", "Rh", "Si", "Si", "Rh", "Si", "Rh", "Rh", "Rh", "Rh", "Si", "Rh", "Rh", "Rh", "Rh", "Si", "Rh", "Si", "Rh", "Si", "Si", "Si", "Si", "Si", "Si", "Rh", "Rh", "Rh", "Rh", "Rh", "Rh", "Y", "Y", "Y", "Y", "Y", "Rh", "Rh", "Rh", "Rh", "Rh", "Rh", "Rh", "Rh", "Rh", "Rh", "Rh", "Rh", "Rh", "Rh", "Rh", "Rh", "Rh", "Rh", "Rh", "Rh", "Y", "Y", "Y", "Y", "Y", "Rh", "Rh", "Rh", "Rh", "Rh", "Rh", "Rh", "Rh", "Rh", "Rh", "Rh", "Rh", "Rh", "Rh", "Rh", "Rh", "Rh", "Rh", "Rh", "Rh", "Rh", "Rh", "Rh", "Rh", "Rh"], "cartesian_positions_angstrom": [[-12.947, 9.84, -15.448], [-3.114, 5.771, -15.337], [-4.288, 2.06, -15.229], [-8.023, 8.612, -15.093], [-9.802, 3.383, -15.345], [-1.448, 3.028, -15.058], [-6.016, 4.596, -14.947], [-8.176, 0.803, -14.954], [-9.824, 6.265, -15.149], [-4.852, 9.08, -14.492], [-6.973, 2.549, -14.212], [-1.723, 1.027, -13.958], [-5.5, 6.779, -13.842], [-7.842, 5.805, -14.188], [-11.961, 5.017, -13.504], [-11.96, 7.065, -14.783], [-10.851, 8.659, -13.374], [-9.441, 0.934, -13.025], [-2.254, 3.506, -12.962], [-6.311, 9.083, -12.662], [-4.339, 4.828, -12.781], [-11.444, 2.13, -12.749], [-6.179, 0.795, -12.714], [-7.574, 4.109, -12.666], [-7.137, 6.96, -12.059], [-3.308, 1.056, -12.131], [-9.874, 3.906, -12.518], [-2.247, 5.927, -12.225], [-4.979, 2.76, -11.99], [-9.813, 6.288, -12.354], [-4.285, 7.517, -11.927], [-8.846, 8.55, -11.926], [-2.128, 9.217, -11.958], [-11.346, 7.644, -11.134], [-8.488, 0.081, -10.907], [-6.871, 1.798, -10.627], [-2.905, 3.677, -10.712], [-10.55, 1.473, -10.572], [-4.176, 5.653, -10.452], [-4.778, 9.431, -10.464], [-8.386, 5.336, -10.582], [-6.126, 4.255, -10.402], [-11.673, 4.513, -10.444], [-8.857, 3.039, -10.435], [-1.262, 1.271, -10.069], [-1.888, 6.875, -10.102], [-4.77, 1.734, -9.701], [-5.696, 7.263, -9.626], [-9.367, 7.326, -9.808], [-7.924, 0.049, -8.449], [-2.01, 3.334, -8.426], [-0.085, 0.186, -8.308], [-11.529, 6.715, -8.426], [-5.69, 3.453, -8.225], [-3.814, 6.695, -8.194], [-3.905, 0.03, -8.232], [-9.597, 3.348, -8.224], [-7.66, 6.623, -8.248], [-5.967, 1.106, -7.578], [-1.903, 7.941, -7.585], [-2.001, 1.183, -7.453], [-7.691, 4.438, -7.414], [-11.582, 4.466, -7.495], [-3.78, 4.493, -7.388], [-5.822, 7.869, -7.384], [-9.705, 1.162, -7.414], [-9.666, 7.926, -7.472], [-7.693, 4.442, -5.104], [-9.616, 7.773, -5.104], [-9.616, 1.11, -5.104], [-3.846, 4.442, -5.104], [-5.77, 7.773, -5.104], [-5.77, 1.11, -5.104], [-11.539, 4.442, -5.104], [-1.923, 7.773, -5.104], [-1.923, 1.11, -5.104], [-5.77, 5.552, -4.318], [-7.693, 8.883, -4.318], [-7.693, 2.221, -4.318], [-1.923, 5.552, -4.318], [-3.846, 8.883, -4.318], [-3.846, 2.221, -4.318], [-9.616, 5.552, -4.318], [-11.539, 8.883, -4.318], [-11.539, 2.221, -4.318], [-5.77, 5.552, -1.963], [-7.693, 8.883, -1.963], [-7.693, 2.221, -1.963], [-1.923, 5.552, -1.963], [-3.846, 8.883, -1.963], [-3.846, 2.221, -1.963], [-9.616, 5.552, -1.963], [-11.539, 8.883, -1.963], [-11.539, 2.221, -1.963], [-3.846, 6.662, -1.178], [-5.77, 9.993, -1.178], [-5.77, 3.331, -1.178], [-11.539, 6.662, -1.178], [-1.923, 9.993, -1.178], [-1.923, 3.331, -1.178], [-7.693, 6.662, -1.178], [-9.616, 9.993, -1.178], [-9.616, 3.331, -1.178], [-3.846, 6.662, 1.178], [-5.77, 9.993, 1.178], [-5.77, 3.331, 1.178], [-11.539, 6.662, 1.178], [-1.923, 9.993, 1.178], [-1.923, 3.331, 1.178], [-7.693, 6.662, 1.178], [-9.616, 9.993, 1.178], [-9.616, 3.331, 1.178], [-1.923, 7.773, 1.963], [-1.923, 1.11, 1.963], [-3.846, 4.442, 1.963], [-9.616, 7.773, 1.963], [-9.616, 1.11, 1.963], [-11.539, 4.442, 1.963], [-5.77, 7.773, 1.963], [-5.77, 1.11, 1.963], [-7.693, 4.442, 1.963], [-1.923, 7.773, 4.318], [-1.923, 1.11, 4.318], [-3.846, 4.442, 4.318], [-9.616, 7.773, 4.318], [-9.616, 1.11, 4.318], [-11.539, 4.442, 4.318], [-5.77, 7.773, 4.318], [-5.77, 1.11, 4.318], [-7.693, 4.442, 4.318], [-11.539, 8.883, 5.104], [-11.539, 2.221, 5.104], [-1.923, 5.552, 5.104], [-7.693, 8.883, 5.104], [-7.693, 2.221, 5.104], [-9.616, 5.552, 5.104], [-3.846, 8.883, 5.104], [-3.846, 2.221, 5.104], [-5.77, 5.552, 5.104], [-11.747, 2.644, 7.307], [-9.535, 5.738, 7.456], [-7.694, 8.923, 7.464], [-11.609, 8.962, 7.461], [-3.853, 2.314, 7.418], [-3.729, 9.039, 7.506], [-7.679, 2.246, 7.476], [-5.665, 5.667, 7.52], [-1.885, 5.68, 7.525], [-11.492, 0.362, 8.028], [-7.714, 0.003, 8.222], [-9.661, 3.392, 7.93], [-7.599, 6.729, 8.281], [-3.873, 0.092, 8.166], [-5.761, 3.419, 8.228], [-2.127, 3.517, 8.473], [-11.445, 6.486, 8.562], [-3.916, 6.642, 8.852], [-1.872, 7.855, 8.76], [-10.096, -0.02, 9.993], [-11.734, 2.344, 9.674], [-9.951, 4.753, 9.814], [-4.603, 8.858, 9.926], [-5.287, 4.964, 10.12], [-7.521, 1.159, 10.434], [-9.718, 8.863, 10.411], [-3.897, 1.119, 10.324], [-0.882, 0.277, 10.541], [-7.428, 6.054, 10.557], [-9.433, 2.387, 10.381], [-12.163, 4.596, 10.536], [-2.754, 3.295, 10.83], [-5.72, 2.692, 10.626], [-11.118, 7.061, 10.92], [-6.339, 8.858, 11.636], [-12.903, 8.418, 11.681], [-7.79, 3.793, 11.527], [-3.591, 5.092, 12.362], [-2.582, 0.674, 12.191], [-8.45, 7.751, 12.022], [-5.686, 6.722, 12.217], [-5.442, 0.799, 12.315], [-9.516, 5.57, 12.104], [-10.804, 9.324, 12.574], [-11.355, 0.622, 12.72], [-3.111, 6.975, 11.15], [-10.625, 3.39, 12.169], [-7.688, 1.447, 12.79], [-1.246, 5.296, 12.587], [-1.315, 2.718, 12.722], [-5.152, 3.547, 12.728], [-3.99, 8.457, 12.803], [-11.259, 7.054, 13.536], [-3.937, 1.702, 13.88], [-8.819, 3.641, 13.701], [-7.175, 7.292, 14.025], [-12.208, 9.255, 14.5], [-6.938, 4.994, 13.987], [-9.21, 1.47, 14.568], [-9.272, 6.22, 14.405], [-2.807, 3.683, 14.405], [-13.682, 7.574, 13.912], [-5.761, 9.204, 14.206], [-4.519, 6.318, 15.124], [-9.182, 9.199, 15.072], [-1.332, 0.607, 15.186], [-11.435, 4.224, 14.984], [-6.269, 2.711, 15.303], [-1.999, 5.616, 16.157], [-6.912, 7.642, 16.241], [-12.06, 9.83, 16.662], [-3.817, 1.628, 16.163], [-8.793, 3.856, 15.991], [-1.667, 3.068, 16.993], [-6.697, 5.122, 17.008], [-11.476, 7.279, 15.929], [-5.015, 9.256, 17.178], [-8.106, 1.416, 17.109], [-10.581, 2.318, 17.083], [-4.043, 4.174, 17.027], [-9.051, 6.285, 17.068], [-2.491, 8.086, 16.798], [-5.627, 0.046, 17.259], [-11.302, 4.845, 17.673], [-4.692, 6.773, 17.812], [-9.92, 8.762, 17.769], [-0.862, 0.619, 17.891], [-5.919, 2.587, 17.981], [-8.78, 3.834, 19.136], [-2.138, 5.713, 19.077], [-7.151, 7.636, 19.233], [-12.042, 9.88, 19.593], [-3.504, 1.691, 19.254], [-11.854, 2.766, 19.255], [-5.373, 4.738, 19.174], [-10.392, 6.67, 19.153], [-3.448, 8.573, 19.235], [-7.039, 0.693, 19.308], [-11.336, 4.851, 20.718], [-4.417, 6.605, 20.647], [-9.529, 8.665, 20.617], [-1.102, 0.723, 20.776], [-6.494, 2.812, 20.585], [-10.676, 2.408, 21.586], [-4.23, 4.005, 21.356], [-9.157, 6.212, 21.352], [-2.751, 8.276, 21.801], [-5.801, 0.322, 21.636], [-8.324, 1.134, 21.61], [-1.756, 3.224, 21.336], [-6.693, 5.364, 21.295], [-11.739, 7.406, 21.322], [-5.186, 9.159, 20.996], [-8.489, 3.682, 22.282], [-2.126, 5.655, 22.12], [-7.068, 7.862, 22.233], [-12.353, 9.899, 22.586], [-3.551, 1.498, 22.223]]}}, {"contact_face": "(10-11)", "contact_strains_percent": [3.2, -3.5], "area_angstrom2": 64.1, "formula": "Rh45Si78Y10", "electron_barrier_eV": 0.45, "hole_barrier_eV": 0.67, "interface_energy_J_per_m2": -3.29, "rough_electron_barriers_at_the_semiconductors_upper_and_lower_faces_from_the_field_in_its_middle_eV": [0.3, 0.6], "depth_of_the_deepest_atom_whose_bonding_differs_from_the_bulks_angstrom": 4.0, "k_mesh": [4, 4, 1], "largest_force_eV_per_angstrom": 0.105, "relaxation_settled": true, "thickest_mixed_layer_angstrom": 5.2, "contact_atoms": 55, "contact_atoms_over_3.6_angstrom_from_the_semiconductors": 14, "structure_from_the_learned_potential": {"lattice_angstrom": [[0.0, 6.662, 0.0], [-9.616, -3.331, 0.0], [4.261, -0.592, 36.847]], "species": ["Rh", "Rh", "Y", "Y", "Si", "Si", "Rh", "Rh", "Rh", "Rh", "Si", "Rh", "Si", "Si", "Si", "Si", "Rh", "Rh", "Si", "Rh", "Rh", "Y", "Rh", "Si", "Rh", "Si", "Si", "Si", "Si", "Si", "Si", "Si", "Si", "Si", "Si", "Si", "Si", "Si", "Si", "Si", "Si", "Si", "Si", "Si", "Si", "Si", "Si", "Si", "Si", "Si", "Si", "Si", "Si", "Si", "Si", "Si", "Si", "Si", "Si", "Si", "Si", "Si", "Si", "Si", "Si", "Si", "Si", "Si", "Si", "Si", "Si", "Si", "Si", "Si", "Si", "Si", "Si", "Si", "Si", "Si", "Si", "Si", "Si", "Si", "Rh", "Si", "Si", "Si", "Y", "Si", "Si", "Rh", "Rh", "Rh", "Rh", "Rh", "Rh", "Si", "Si", "Rh", "Si", "Si", "Si", "Y", "Y", "Rh", "Rh", "Rh", "Rh", "Rh", "Rh", "Y", "Y", "Rh", "Rh", "Rh", "Rh", "Rh", "Rh", "Rh", "Rh", "Rh", "Rh", "Y", "Y", "Rh", "Rh", "Rh", "Rh", "Rh", "Rh", "Rh", "Rh"], "cartesian_positions_angstrom": [[-3.375, 0.1, -14.655], [-8.164, -1.681, -14.654], [-1.384, 2.327, -14.074], [-6.258, 0.598, -14.014], [-3.785, 4.423, -13.929], [-8.739, 2.83, -13.791], [-1.477, 5.315, -13.556], [-6.295, 3.547, -13.256], [-3.881, 2.019, -12.672], [-8.969, 0.683, -12.409], [-8.048, -1.56, -12.321], [-3.732, -0.704, -12.074], [-7.342, 2.102, -11.515], [-4.764, 3.918, -11.527], [-1.623, 4.636, -11.351], [-2.07, 0.963, -11.378], [-0.049, 6.477, -11.016], [-6.534, 0.028, -10.997], [-4.437, 0.98, -10.495], [-6.972, 4.053, -10.397], [-2.934, 2.96, -10.217], [-9.435, -0.678, -9.889], [-4.635, -1.381, -9.534], [-5.215, 3.003, -8.904], [-7.498, 1.864, -8.762], [-0.078, 6.566, -8.639], [-6.737, -0.551, -8.677], [-1.893, 3.383, -8.103], [-3.745, 0.211, -8.082], [-7.787, -2.434, -7.646], [-9.5, 1.199, -7.488], [-1.737, 1.146, -7.439], [-3.803, 4.454, -7.425], [-5.721, 1.197, -7.353], [-7.693, -2.221, -5.104], [-3.846, 4.442, -5.104], [-5.77, 1.11, -5.104], [0.0, 4.442, -5.104], [-1.923, 1.11, -5.104], [-5.77, -1.11, -4.318], [-1.923, 5.552, -4.318], [-3.846, 2.221, -4.318], [-7.693, 2.221, -4.318], [0.0, 2.221, -4.318], [-5.77, -1.11, -1.963], [-1.923, 5.552, -1.963], [-3.846, 2.221, -1.963], [-7.693, 2.221, -1.963], [0.0, 2.221, -1.963], [-3.846, 0.0, -1.178], [0.0, 6.662, -1.178], [-1.923, 3.331, -1.178], [-5.77, 3.331, -1.178], [-7.693, 0.0, -1.178], [-3.846, 0.0, 1.178], [0.0, 6.662, 1.178], [-1.923, 3.331, 1.178], [-5.77, 3.331, 1.178], [-7.693, 0.0, 1.178], [-1.923, 1.11, 1.963], [-7.693, -2.221, 1.963], [0.0, 4.442, 1.963], [-3.846, 4.442, 1.963], [-5.77, 1.11, 1.963], [-1.923, 1.11, 4.318], [-7.693, -2.221, 4.318], [0.0, 4.442, 4.318], [-3.846, 4.442, 4.318], [-5.77, 1.11, 4.318], [0.0, 2.221, 5.104], [-5.77, -1.11, 5.104], [-7.693, 2.221, 5.104], [-1.923, 5.552, 5.104], [-3.846, 2.221, 5.104], [-3.911, 2.373, 7.354], [-7.74, 2.283, 7.428], [-0.028, 2.275, 7.452], [-5.728, -1.058, 7.489], [-1.963, 5.577, 7.58], [-7.679, 0.07, 8.154], [-5.853, 3.375, 8.258], [-9.587, -3.215, 8.325], [-1.967, 3.28, 8.325], [-3.878, -0.101, 8.644], [-3.799, 2.089, 9.585], [-7.442, 0.456, 10.428], [-9.028, -2.553, 10.636], [-5.98, 3.039, 10.612], [-1.537, 5.193, 10.657], [-1.984, 2.298, 11.0], [-4.498, -1.052, 10.852], [-9.327, -0.372, 11.466], [-5.495, 0.913, 11.619], [-7.964, 2.445, 11.837], [-6.673, -1.672, 11.974], [-4.081, 3.455, 11.944], [-0.945, 0.572, 12.453], [-7.653, 0.337, 12.997], [-3.026, 1.632, 13.078], [-3.511, -0.719, 13.003], [-7.617, 3.711, 13.926], [-1.447, 5.397, 13.928], [-5.153, 4.579, 13.963], [-0.43, 2.505, 14.49], [-5.376, 1.24, 14.526], [-8.712, 1.782, 14.578], [-3.119, 3.55, 14.607], [-7.314, -0.832, 15.044], [-2.47, 0.718, 15.21], [-6.153, 3.595, 15.834], [-1.403, 5.158, 16.18], [-4.141, -1.506, 17.221], [-8.806, -3.312, 17.245], [-6.708, 1.164, 16.962], [-1.875, 2.749, 16.953], [-4.199, 1.889, 17.005], [-9.026, 0.234, 16.977], [-6.99, -1.208, 17.861], [-2.053, 0.358, 17.868], [-6.011, 3.078, 18.506], [-1.205, 4.54, 18.698], [-5.17, 0.672, 19.054], [-0.296, 2.135, 18.954], [-3.08, 2.462, 19.984], [-7.95, 0.809, 19.996], [-5.444, -1.649, 20.058], [-0.576, -0.131, 20.094], [-3.067, -0.738, 20.048], [-7.857, -2.446, 20.082], [-5.905, 2.682, 21.102], [-1.278, 4.326, 21.317], [-4.808, 0.361, 21.645], [-0.063, 1.984, 21.581]]}, "structure_relaxed_in_r2scan": {"lattice_angstrom": [[0.0, 6.662, 0.0], [-9.616, -3.331, 0.0], [4.305, -0.636, 36.873]], "species": ["Rh", "Rh", "Y", "Y", "Si", "Si", "Rh", "Rh", "Rh", "Rh", "Si", "Rh", "Si", "Si", "Si", "Si", "Rh", "Rh", "Si", "Rh", "Rh", "Y", "Rh", "Si", "Rh", "Si", "Si", "Si", "Si", "Si", "Si", "Si", "Si", "Si", "Si", "Si", "Si", "Si", "Si", "Si", "Si", "Si", "Si", "Si", "Si", "Si", "Si", "Si", "Si", "Si", "Si", "Si", "Si", "Si", "Si", "Si", "Si", "Si", "Si", "Si", "Si", "Si", "Si", "Si", "Si", "Si", "Si", "Si", "Si", "Si", "Si", "Si", "Si", "Si", "Si", "Si", "Si", "Si", "Si", "Si", "Si", "Si", "Si", "Si", "Rh", "Si", "Si", "Si", "Y", "Si", "Si", "Rh", "Rh", "Rh", "Rh", "Rh", "Rh", "Si", "Si", "Rh", "Si", "Si", "Si", "Y", "Y", "Rh", "Rh", "Rh", "Rh", "Rh", "Rh", "Y", "Y", "Rh", "Rh", "Rh", "Rh", "Rh", "Rh", "Rh", "Rh", "Rh", "Rh", "Y", "Y", "Rh", "Rh", "Rh", "Rh", "Rh", "Rh", "Rh", "Rh"], "cartesian_positions_angstrom": [[-3.475, 0.172, -14.656], [-8.182, -1.648, -14.7], [-1.389, 2.322, -14.07], [-6.276, 0.628, -14.034], [-3.8, 4.467, -13.935], [-8.78, 2.88, -13.835], [-1.532, 5.354, -13.637], [-6.329, 3.589, -13.298], [-3.934, 2.09, -12.672], [-8.988, 0.797, -12.424], [-8.101, -1.475, -12.378], [-3.728, -0.582, -12.083], [-7.349, 2.167, -11.54], [-4.792, 4.036, -11.586], [-1.615, 4.786, -11.401], [-2.117, 1.121, -11.32], [-0.078, 6.678, -11.162], [-6.557, 0.112, -10.985], [-4.439, 1.076, -10.43], [-6.993, 4.112, -10.454], [-2.896, 3.117, -10.262], [-9.442, -0.579, -9.928], [-4.669, -1.374, -9.549], [-5.235, 3.039, -8.955], [-7.512, 1.99, -8.691], [-0.047, 6.594, -8.76], [-6.742, -0.462, -8.633], [-1.888, 3.383, -8.123], [-3.726, 0.16, -8.017], [-7.786, -2.345, -7.6], [-9.51, 1.231, -7.49], [-1.715, 1.139, -7.442], [-3.771, 4.509, -7.432], [-5.652, 1.3, -7.349], [-7.693, -2.221, -5.104], [-3.846, 4.442, -5.104], [-5.77, 1.11, -5.104], [0.0, 4.442, -5.104], [-1.923, 1.11, -5.104], [-5.77, -1.11, -4.318], [-1.923, 5.552, -4.318], [-3.846, 2.221, -4.318], [-7.693, 2.221, -4.318], [0.0, 2.221, -4.318], [-5.77, -1.11, -1.963], [-1.923, 5.552, -1.963], [-3.846, 2.221, -1.963], [-7.693, 2.221, -1.963], [0.0, 2.221, -1.963], [-3.846, 0.0, -1.178], [0.0, 6.662, -1.178], [-1.923, 3.331, -1.178], [-5.77, 3.331, -1.178], [-7.693, 0.0, -1.178], [-3.846, 0.0, 1.178], [0.0, 6.662, 1.178], [-1.923, 3.331, 1.178], [-5.77, 3.331, 1.178], [-7.693, 0.0, 1.178], [-1.923, 1.11, 1.963], [-7.693, -2.221, 1.963], [0.0, 4.442, 1.963], [-3.846, 4.442, 1.963], [-5.77, 1.11, 1.963], [-1.923, 1.11, 4.318], [-7.693, -2.221, 4.318], [0.0, 4.442, 4.318], [-3.846, 4.442, 4.318], [-5.77, 1.11, 4.318], [0.0, 2.221, 5.104], [-5.77, -1.11, 5.104], [-7.693, 2.221, 5.104], [-1.923, 5.552, 5.104], [-3.846, 2.221, 5.104], [-3.889, 2.464, 7.35], [-7.747, 2.272, 7.418], [-0.03, 2.278, 7.446], [-5.729, -1.082, 7.491], [-1.974, 5.58, 7.587], [-7.675, 0.057, 8.13], [-5.871, 3.356, 8.249], [-9.587, -3.217, 8.32], [-1.945, 3.297, 8.34], [-3.896, -0.142, 8.702], [-3.844, 2.054, 9.553], [-7.46, 0.426, 10.401], [-8.982, -2.552, 10.588], [-6.032, 2.992, 10.605], [-1.56, 5.191, 10.64], [-2.028, 2.344, 10.967], [-4.536, -1.108, 10.893], [-9.355, -0.388, 11.433], [-5.523, 0.859, 11.617], [-8.036, 2.387, 11.816], [-6.737, -1.723, 11.978], [-4.134, 3.409, 11.938], [-0.978, 0.61, 12.355], [-7.664, 0.311, 12.975], [-3.071, 1.594, 13.039], [-3.45, -0.765, 13.028], [-7.586, 3.644, 13.907], [-1.337, 5.441, 13.928], [-5.156, 4.534, 13.927], [-0.461, 2.502, 14.418], [-5.387, 1.162, 14.532], [-8.63, 1.726, 14.621], [-3.123, 3.494, 14.588], [-7.316, -0.893, 14.993], [-2.481, 0.738, 15.2], [-6.154, 3.508, 15.78], [-1.422, 5.162, 16.178], [-4.158, -1.583, 17.215], [-8.821, -3.349, 17.262], [-6.692, 1.076, 17.001], [-1.88, 2.738, 16.98], [-4.215, 1.898, 16.953], [-9.031, 0.18, 16.896], [-7.041, -1.277, 17.852], [-2.147, 0.334, 17.854], [-5.998, 3.05, 18.465], [-1.107, 4.536, 18.689], [-5.052, 0.674, 19.036], [-0.194, 2.164, 18.957], [-3.017, 2.433, 20.0], [-7.887, 0.802, 20.025], [-5.426, -1.65, 20.03], [-0.58, -0.092, 20.079], [-3.034, -0.809, 20.033], [-7.823, -2.493, 20.097], [-5.824, 2.66, 21.051], [-1.252, 4.309, 21.299], [-4.768, 0.328, 21.648], [-0.028, 1.992, 21.59]]}}, {"contact_face": "(10-11)", "contact_strains_percent": [3.2, -3.5], "area_angstrom2": 64.1, "formula": "Rh47Si79Y9", "electron_barrier_eV": 0.52, "hole_barrier_eV": 0.6, "interface_energy_J_per_m2": -3.12, "rough_electron_barriers_at_the_semiconductors_upper_and_lower_faces_from_the_field_in_its_middle_eV": [0.36, 0.68], "depth_of_the_deepest_atom_whose_bonding_differs_from_the_bulks_angstrom": 4.0, "k_mesh": [4, 4, 1], "largest_force_eV_per_angstrom": 0.111, "relaxation_settled": true, "thickest_mixed_layer_angstrom": 4.5, "contact_atoms": 56, "contact_atoms_over_3.6_angstrom_from_the_semiconductors": 17, "structure_from_the_learned_potential": {"lattice_angstrom": [[0.0, 6.662, 0.0], [-9.616, -3.331, 0.0], [-0.288, -1.829, 36.865]], "species": ["Rh", "Rh", "Y", "Si", "Y", "Rh", "Rh", "Rh", "Si", "Rh", "Rh", "Si", "Si", "Si", "Si", "Si", "Si", "Rh", "Rh", "Rh", "Rh", "Rh", "Si", "Rh", "Rh", "Si", "Si", "Si", "Si", "Si", "Si", "Si", "Si", "Si", "Si", "Si", "Si", "Si", "Si", "Si", "Si", "Si", "Si", "Si", "Si", "Si", "Si", "Si", "Si", "Si", "Si", "Si", "Si", "Si", "Si", "Si", "Si", "Si", "Si", "Si", "Si", "Si", "Si", "Si", "Si", "Si", "Si", "Si", "Si", "Si", "Si", "Si", "Si", "Si", "Si", "Si", "Si", "Si", "Si", "Si", "Si", "Si", "Si", "Si", "Si", "Rh", "Rh", "Y", "Si", "Si", "Si", "Si", "Si", "Rh", "Rh", "Rh", "Rh", "Rh", "Rh", "Si", "Si", "Rh", "Si", "Si", "Si", "Y", "Y", "Rh", "Rh", "Rh", "Rh", "Rh", "Rh", "Rh", "Rh", "Y", "Y", "Rh", "Rh", "Rh", "Rh", "Rh", "Rh", "Rh", "Rh", "Rh", "Rh", "Y", "Y", "Rh", "Rh", "Rh", "Rh", "Rh", "Rh"], "cartesian_positions_angstrom": [[-6.51, -0.099, -15.041], [-1.252, 1.433, -14.709], [-3.545, -0.427, -14.215], [-0.999, 3.763, -14.134], [-8.156, -2.542, -14.043], [-3.2, 3.015, -13.565], [-5.733, 1.892, -13.485], [-8.409, 0.953, -13.296], [-6.4, -0.231, -12.74], [-1.03, 5.737, -12.588], [-5.335, 4.387, -12.507], [-1.632, 1.33, -12.404], [-3.008, 4.667, -11.765], [-4.21, 1.908, -11.71], [-0.188, 3.398, -11.58], [-8.431, 2.385, -11.358], [-6.953, -2.029, -10.846], [-9.381, -2.22, -10.773], [-3.002, 0.107, -10.702], [-2.256, 2.843, -10.614], [-7.702, 0.174, -10.557], [-6.159, 2.438, -10.544], [-5.336, 0.165, -10.107], [-0.673, 5.066, -9.897], [-4.538, 4.611, -9.848], [-9.547, -3.17, -8.431], [-1.86, 3.341, -8.327], [-3.671, -0.056, -8.299], [-5.814, 3.244, -8.288], [-7.595, -0.025, -8.193], [-9.51, 1.164, -7.534], [-1.808, 1.148, -7.469], [-5.642, 1.069, -7.439], [-3.77, 4.383, -7.463], [-7.651, -2.246, -7.424], [-7.693, -2.221, -5.104], [-3.846, 4.442, -5.104], [-5.77, 1.11, -5.104], [0.0, 4.442, -5.104], [-1.923, 1.11, -5.104], [-5.77, -1.11, -4.318], [-1.923, 5.552, -4.318], [-3.846, 2.221, -4.318], [-7.693, 2.221, -4.318], [0.0, 2.221, -4.318], [-5.77, -1.11, -1.963], [-1.923, 5.552, -1.963], [-3.846, 2.221, -1.963], [-7.693, 2.221, -1.963], [0.0, 2.221, -1.963], [-3.846, 0.0, -1.178], [0.0, 6.662, -1.178], [-1.923, 3.331, -1.178], [-5.77, 3.331, -1.178], [-7.693, 0.0, -1.178], [-3.846, 0.0, 1.178], [0.0, 6.662, 1.178], [-1.923, 3.331, 1.178], [-5.77, 3.331, 1.178], [-7.693, 0.0, 1.178], [-1.923, 1.11, 1.963], [-7.693, -2.221, 1.963], [0.0, 4.442, 1.963], [-3.846, 4.442, 1.963], [-5.77, 1.11, 1.963], [-1.923, 1.11, 4.318], [-7.693, -2.221, 4.318], [0.0, 4.442, 4.318], [-3.846, 4.442, 4.318], [-5.77, 1.11, 4.318], [0.0, 2.221, 5.104], [-5.77, -1.11, 5.104], [-7.693, 2.221, 5.104], [-1.923, 5.552, 5.104], [-3.846, 2.221, 5.104], [-7.653, 2.142, 7.375], [-0.023, 2.206, 7.458], [-1.959, 5.554, 7.496], [-5.819, -1.044, 7.506], [-3.774, 2.297, 7.5], [-5.794, 3.346, 8.011], [-3.886, 0.058, 8.2], [-9.479, 3.313, 8.23], [-1.839, 3.292, 8.434], [-7.78, 0.0, 8.376], [-7.039, -2.15, 9.629], [-1.156, 5.202, 9.783], [-4.812, 2.199, 10.535], [-3.182, -0.305, 10.438], [-8.297, 0.868, 10.526], [-9.167, -3.142, 10.665], [-1.257, 2.945, 11.034], [-5.574, 5.009, 11.293], [-1.583, 0.752, 11.846], [-7.305, 2.712, 11.857], [-3.07, 4.344, 11.67], [-8.608, -1.117, 11.821], [-4.41, 0.103, 12.476], [-0.228, 4.839, 12.262], [-6.895, 0.419, 12.587], [-3.311, 2.326, 13.02], [-5.24, 4.153, 13.409], [-7.593, -2.816, 13.914], [-3.021, 5.192, 13.907], [-0.597, -0.292, 13.969], [-0.584, 2.881, 14.221], [-5.525, 1.715, 14.749], [-2.587, 0.727, 14.622], [-7.118, -0.729, 14.64], [-8.323, 1.681, 14.703], [-3.235, 3.348, 15.31], [-4.593, -1.005, 15.698], [0.524, 0.655, 15.789], [-3.915, 1.255, 16.928], [-8.833, -0.194, 16.715], [-6.427, 4.096, 17.277], [-1.729, 5.652, 17.015], [-6.438, 0.489, 17.058], [-1.534, 2.036, 16.857], [-3.438, 3.535, 17.99], [-8.454, 2.131, 17.596], [-4.504, -0.706, 18.404], [-9.215, -2.114, 18.442], [-5.304, 1.708, 19.086], [-0.816, 3.547, 18.811], [-5.078, 4.087, 20.018], [-0.287, 5.83, 19.82], [-7.599, 0.09, 19.851], [-2.524, 1.458, 19.903], [-7.441, 3.061, 19.917], [-2.682, 4.996, 20.058], [-4.834, -0.12, 21.003], [0.352, 1.33, 21.091], [-5.695, 2.184, 21.712], [-0.776, 3.778, 21.438]]}, "structure_relaxed_in_r2scan": {"lattice_angstrom": [[0.0, 6.662, 0.0], [-9.616, -3.331, 0.0], [-0.533, -1.962, 36.94]], "species": ["Rh", "Rh", "Y", "Si", "Y", "Rh", "Rh", "Rh", "Si", "Rh", "Rh", "Si", "Si", "Si", "Si", "Si", "Si", "Rh", "Rh", "Rh", "Rh", "Rh", "Si", "Rh", "Rh", "Si", "Si", "Si", "Si", "Si", "Si", "Si", "Si", "Si", "Si", "Si", "Si", "Si", "Si", "Si", "Si", "Si", "Si", "Si", "Si", "Si", "Si", "Si", "Si", "Si", "Si", "Si", "Si", "Si", "Si", "Si", "Si", "Si", "Si", "Si", "Si", "Si", "Si", "Si", "Si", "Si", "Si", "Si", "Si", "Si", "Si", "Si", "Si", "Si", "Si", "Si", "Si", "Si", "Si", "Si", "Si", "Si", "Si", "Si", "Si", "Rh", "Rh", "Y", "Si", "Si", "Si", "Si", "Si", "Rh", "Rh", "Rh", "Rh", "Rh", "Rh", "Si", "Si", "Rh", "Si", "Si", "Si", "Y", "Y", "Rh", "Rh", "Rh", "Rh", "Rh", "Rh", "Rh", "Rh", "Y", "Y", "Rh", "Rh", "Rh", "Rh", "Rh", "Rh", "Rh", "Rh", "Rh", "Rh", "Y", "Y", "Rh", "Rh", "Rh", "Rh", "Rh", "Rh"], "cartesian_positions_angstrom": [[-6.469, -0.132, -14.984], [-1.351, 1.529, -14.752], [-3.515, -0.384, -14.237], [-0.863, 3.783, -14.212], [-8.147, -2.425, -14.054], [-3.116, 3.2, -13.526], [-5.593, 1.964, -13.591], [-8.351, 1.066, -13.262], [-6.341, -0.08, -12.707], [-1.047, 5.745, -12.584], [-5.321, 4.512, -12.556], [-1.57, 1.366, -12.446], [-3.023, 4.76, -11.677], [-4.228, 2.097, -11.726], [-0.172, 3.43, -11.618], [-8.502, 2.424, -11.323], [-6.869, -1.915, -10.834], [-9.328, -2.162, -10.788], [-3.065, 0.252, -10.706], [-2.205, 2.876, -10.632], [-7.711, 0.227, -10.531], [-6.205, 2.496, -10.583], [-5.351, 0.277, -10.011], [-0.762, 5.114, -9.93], [-4.543, 4.71, -9.846], [-9.564, -3.171, -8.427], [-1.864, 3.365, -8.315], [-3.668, -0.051, -8.276], [-5.807, 3.25, -8.305], [-7.607, -0.019, -8.17], [-9.518, 1.2, -7.537], [-1.813, 1.175, -7.466], [-5.656, 1.085, -7.423], [-3.788, 4.38, -7.457], [-7.647, -2.25, -7.437], [-7.693, -2.221, -5.104], [-3.846, 4.442, -5.104], [-5.77, 1.11, -5.104], [0.0, 4.442, -5.104], [-1.923, 1.11, -5.104], [-5.77, -1.11, -4.318], [-1.923, 5.552, -4.318], [-3.846, 2.221, -4.318], [-7.693, 2.221, -4.318], [0.0, 2.221, -4.318], [-5.77, -1.11, -1.963], [-1.923, 5.552, -1.963], [-3.846, 2.221, -1.963], [-7.693, 2.221, -1.963], [0.0, 2.221, -1.963], [-3.846, 0.0, -1.178], [0.0, 6.662, -1.178], [-1.923, 3.331, -1.178], [-5.77, 3.331, -1.178], [-7.693, 0.0, -1.178], [-3.846, 0.0, 1.178], [0.0, 6.662, 1.178], [-1.923, 3.331, 1.178], [-5.77, 3.331, 1.178], [-7.693, 0.0, 1.178], [-1.923, 1.11, 1.963], [-7.693, -2.221, 1.963], [0.0, 4.442, 1.963], [-3.846, 4.442, 1.963], [-5.77, 1.11, 1.963], [-1.923, 1.11, 4.318], [-7.693, -2.221, 4.318], [0.0, 4.442, 4.318], [-3.846, 4.442, 4.318], [-5.77, 1.11, 4.318], [0.0, 2.221, 5.104], [-5.77, -1.11, 5.104], [-7.693, 2.221, 5.104], [-1.923, 5.552, 5.104], [-3.846, 2.221, 5.104], [-7.632, 2.141, 7.375], [-0.001, 2.2, 7.454], [-1.919, 5.546, 7.501], [-5.747, -1.06, 7.502], [-3.748, 2.278, 7.509], [-5.762, 3.331, 7.994], [-3.836, 0.036, 8.239], [-9.49, 3.288, 8.205], [-1.811, 3.287, 8.412], [-7.752, 0.007, 8.322], [-7.02, -2.062, 9.522], [-1.156, 5.116, 9.826], [-4.65, 2.412, 10.538], [-3.208, -0.372, 10.499], [-8.308, 0.896, 10.424], [-9.186, -3.161, 10.594], [-1.187, 2.964, 11.082], [-6.065, 5.198, 11.523], [-1.541, 0.714, 11.842], [-7.257, 2.832, 11.724], [-2.868, 4.388, 11.921], [-8.546, -1.157, 11.768], [-4.464, 0.123, 12.426], [-0.006, 4.824, 12.314], [-7.212, 0.629, 12.719], [-3.251, 2.302, 13.018], [-5.225, 4.109, 13.4], [-7.586, -2.904, 13.952], [-3.251, 5.331, 14.057], [-0.642, -0.386, 13.975], [-0.492, 2.861, 14.244], [-5.444, 1.67, 14.747], [-2.535, 0.769, 14.643], [-7.067, -0.772, 14.612], [-8.27, 1.645, 14.886], [-3.222, 3.355, 15.279], [-4.683, -1.112, 15.882], [0.389, 0.619, 15.746], [-3.873, 1.22, 17.002], [-8.782, -0.312, 16.827], [-6.595, 4.04, 17.29], [-1.762, 5.633, 17.103], [-6.449, 0.59, 17.027], [-1.564, 2.15, 16.912], [-3.665, 3.663, 17.871], [-8.563, 2.065, 17.675], [-4.654, -0.628, 18.541], [-9.347, -2.214, 18.491], [-5.437, 1.818, 19.042], [-0.734, 3.482, 18.916], [-5.27, 4.13, 20.101], [-0.44, 5.795, 19.924], [-7.549, 0.021, 19.899], [-2.655, 1.55, 19.878], [-7.584, 3.027, 19.952], [-2.783, 4.868, 20.002], [-4.651, -0.099, 21.099], [0.243, 1.382, 21.078], [-5.85, 2.093, 21.699], [-0.977, 3.749, 21.542]]}}, {"contact_face": "(0001)", "contact_strains_percent": [-1.8, -1.8], "area_angstrom2": 89.7, "formula": "Rh71Si112Y14", "electron_barrier_eV": 0.62, "hole_barrier_eV": 0.5, "interface_energy_J_per_m2": -3.12, "depth_of_the_deepest_atom_whose_bonding_differs_from_the_bulks_angstrom": 3.9, "k_mesh": [4, 4, 1], "largest_force_eV_per_angstrom": 0.116, "relaxation_settled": true, "thickest_mixed_layer_angstrom": 5.4, "contact_atoms": 85, "contact_atoms_over_3.6_angstrom_from_the_semiconductors": 33, "structure_from_the_learned_potential": {"lattice_angstrom": [[-1.923, 9.993, 0.0], [-7.693, -6.662, 0.0], [-1.206, 1.283, 38.058]], "species": ["Y", "Y", "Y", "Y", "Si", "Rh", "Rh", "Rh", "Rh", "Rh", "Rh", "Rh", "Si", "Si", "Si", "Si", "Rh", "Si", "Rh", "Si", "Si", "Rh", "Rh", "Rh", "Rh", "Si", "Si", "Rh", "Rh", "Si", "Rh", "Si", "Si", "Rh", "Si", "Rh", "Y", "Rh", "Si", "Si", "Si", "Si", "Si", "Si", "Si", "Si", "Si", "Si", "Si", "Si", "Si", "Si", "Si", "Si", "Si", "Si", "Si", "Si", "Si", "Si", "Si", "Si", "Si", "Si", "Si", "Si", "Si", "Si", "Si", "Si", "Si", "Si", "Si", "Si", "Si", "Si", "Si", "Si", "Si", "Si", "Si", "Si", "Si", "Si", "Si", "Si", "Si", "Si", "Si", "Si", "Si", "Si", "Si", "Si", "Si", "Si", "Si", "Si", "Si", "Si", "Si", "Si", "Si", "Si", "Si", "Si", "Si", "Si", "Si", "Si", "Si", "Si", "Si", "Si", "Si", "Si", "Si", "Si", "Si", "Si", "Si", "Si", "Y", "Rh", "Si", "Si", "Si", "Si", "Rh", "Rh", "Rh", "Rh", "Si", "Si", "Rh", "Rh", "Rh", "Rh", "Rh", "Rh", "Rh", "Si", "Si", "Si", "Si", "Si", "Si", "Si", "Si", "Rh", "Rh", "Rh", "Rh", "Rh", "Rh", "Rh", "Rh", "Y", "Y", "Y", "Y", "Rh", "Rh", "Rh", "Rh", "Rh", "Rh", "Rh", "Rh", "Rh", "Rh", "Rh", "Rh", "Rh", "Rh", "Rh", "Rh", "Rh", "Rh", "Rh", "Rh", "Y", "Y", "Y", "Y", "Rh", "Rh", "Rh", "Rh", "Rh", "Rh", "Rh", "Rh", "Rh", "Rh", "Rh", "Rh"], "cartesian_positions_angstrom": [[-3.851, -1.295, -15.346], [-7.704, -4.778, -15.279], [-4.776, 3.802, -15.152], [-8.8, 0.162, -15.106], [-5.895, 0.886, -14.762], [-2.828, 1.396, -14.46], [-4.187, 6.581, -14.387], [-2.707, 9.23, -14.305], [-7.518, 2.823, -14.359], [-6.524, -1.475, -14.244], [-5.18, -4.254, -14.025], [-1.621, 3.959, -14.052], [-2.563, -0.402, -12.846], [-2.989, 5.458, -12.859], [-3.373, 2.833, -12.736], [-7.104, -3.155, -12.744], [-4.117, -2.282, -12.648], [-8.351, 4.332, -12.661], [-4.746, 0.552, -12.674], [-8.584, 1.66, -12.601], [-6.018, 2.472, -12.592], [-1.025, 1.644, -12.244], [-5.122, 4.595, -12.158], [-8.393, -0.934, -12.088], [-3.15, 7.813, -11.939], [-6.01, -1.136, -11.661], [-1.551, 3.706, -11.123], [-5.541, -4.048, -10.89], [-6.889, 1.09, -10.853], [-5.13, 6.647, -10.739], [-9.014, 3.053, -10.669], [-1.662, 0.148, -10.451], [-6.643, 3.658, -10.398], [-3.642, -0.872, -10.454], [-1.426, 7.267, -10.302], [-2.99, 5.507, -10.332], [-3.985, 2.225, -9.996], [-0.865, 2.108, -9.402], [-5.796, -3.439, -8.547], [-1.985, 4.023, -8.608], [-7.642, 0.117, -8.36], [-3.852, 6.6, -8.294], [-9.552, 3.271, -8.26], [-3.831, -0.126, -8.24], [-5.879, 3.389, -8.126], [-3.925, -2.328, -7.512], [-7.619, -2.134, -7.588], [-3.926, 4.449, -7.411], [-1.929, 1.047, -7.496], [-5.74, 1.125, -7.481], [-1.94, 7.737, -7.428], [-7.768, 4.496, -7.386], [-7.693, -2.221, -5.104], [-1.923, 7.773, -5.104], [-5.77, 1.11, -5.104], [-7.693, 4.442, -5.104], [-1.923, 1.11, -5.104], [-3.846, 4.442, -5.104], [-3.846, -2.221, -5.104], [-5.77, -1.11, -4.318], [-7.693, 2.221, -4.318], [-3.846, 2.221, -4.318], [-5.77, 5.552, -4.318], [-7.693, -4.442, -4.318], [-1.923, 5.552, -4.318], [-1.923, -1.11, -4.318], [-5.77, -1.11, -1.963], [-7.693, 2.221, -1.963], [-3.846, 2.221, -1.963], [-5.77, 5.552, -1.963], [-7.693, -4.442, -1.963], [-1.923, 5.552, -1.963], [-1.923, -1.11, -1.963], [-3.846, 0.0, -1.178], [-5.77, 3.331, -1.178], [-1.923, 3.331, -1.178], [-3.846, 6.662, -1.178], [-5.77, -3.331, -1.178], [-7.693, 0.0, -1.178], [-1.923, 9.993, -1.178], [-3.846, 0.0, 1.178], [-5.77, 3.331, 1.178], [-1.923, 3.331, 1.178], [-3.846, 6.662, 1.178], [-5.77, -3.331, 1.178], [-7.693, 0.0, 1.178], [-1.923, 9.993, 1.178], [-1.923, 1.11, 1.963], [-3.846, 4.442, 1.963], [-7.693, -2.221, 1.963], [-1.923, 7.773, 1.963], [-3.846, -2.221, 1.963], [-5.77, 1.11, 1.963], [-7.693, 4.442, 1.963], [-1.923, 1.11, 4.318], [-3.846, 4.442, 4.318], [-7.693, -2.221, 4.318], [-1.923, 7.773, 4.318], [-3.846, -2.221, 4.318], [-5.77, 1.11, 4.318], [-7.693, 4.442, 4.318], [-7.693, -4.442, 5.104], [-1.923, 5.552, 5.104], [-5.77, -1.11, 5.104], [-7.693, 2.221, 5.104], [-1.923, -1.11, 5.104], [-3.846, 2.221, 5.104], [-5.77, 5.552, 5.104], [-7.643, 2.282, 7.426], [-1.844, -1.092, 7.444], [-7.607, -4.411, 7.474], [-5.872, -1.095, 7.468], [-5.641, 5.577, 7.447], [-3.907, 2.185, 7.482], [-1.932, 5.608, 7.498], [-3.862, -0.118, 8.14], [-1.969, 3.275, 8.143], [-5.591, -3.338, 8.31], [-9.51, 3.378, 8.315], [-5.757, 3.368, 8.355], [-3.809, 6.748, 8.413], [-7.788, 0.172, 8.425], [-7.733, -2.292, 9.854], [-4.322, 1.428, 9.926], [-6.306, -5.437, 10.379], [-3.853, -1.017, 10.442], [-2.298, 2.639, 10.518], [-2.183, 9.159, 10.57], [-5.917, 3.912, 10.644], [-5.106, -3.37, 10.723], [-3.883, 7.416, 10.746], [-8.543, 0.453, 10.852], [-6.501, 1.649, 10.851], [-3.857, 5.083, 10.931], [-5.962, -0.754, 11.477], [-2.182, 0.308, 11.443], [-7.818, -4.416, 11.937], [-1.953, 4.365, 12.216], [-8.221, 3.022, 12.238], [-4.798, 1.347, 12.668], [-5.231, 5.724, 12.753], [-2.337, 6.67, 12.767], [-4.645, -2.18, 12.854], [-7.273, -2.224, 12.811], [-5.661, -4.665, 12.946], [-7.34, 0.705, 12.971], [-1.957, -1.419, 12.988], [-5.697, 3.426, 13.04], [-2.541, 2.132, 13.0], [-2.055, 0.419, 14.486], [-8.14, -0.778, 14.502], [-6.004, -2.907, 14.643], [-6.876, 2.223, 14.638], [-3.194, -2.276, 14.699], [-3.985, 2.961, 14.68], [-3.196, 5.576, 14.685], [-6.916, -5.638, 14.681], [-5.066, -0.053, 15.258], [-1.183, 3.23, 15.375], [-2.062, 8.295, 15.359], [-6.002, 4.981, 15.6], [-7.421, 0.745, 17.018], [-3.589, 4.124, 17.066], [-6.512, -4.229, 16.98], [-2.674, -0.877, 16.909], [-0.717, 0.735, 16.942], [-4.587, -2.545, 17.168], [-1.689, 5.785, 16.978], [-5.489, 2.396, 16.924], [-7.918, 3.256, 16.993], [-4.064, 6.643, 16.979], [-6.993, -1.738, 16.913], [-3.109, 1.607, 16.99], [-6.837, 2.203, 19.125], [-3.093, 5.625, 19.213], [-6.246, -2.837, 19.194], [-2.138, 0.386, 19.138], [-6.984, -5.513, 19.148], [-2.944, -2.209, 19.191], [-7.928, -0.759, 19.176], [-4.184, 2.715, 19.156], [-2.02, 8.304, 19.149], [-6.006, 5.022, 19.243], [-1.336, 3.23, 19.11], [-5.043, -0.102, 19.046], [-7.459, 0.776, 21.219], [-3.57, 4.107, 21.308], [-6.468, -4.223, 21.432], [-2.623, -0.889, 21.435], [-0.71, 0.737, 21.307], [-4.584, -2.521, 21.18], [-1.678, 5.787, 21.398], [-5.533, 2.519, 21.428], [-7.951, 3.278, 21.229], [-4.126, 6.586, 21.42], [-6.995, -1.734, 21.504], [-3.128, 1.595, 21.219]]}, "structure_relaxed_in_r2scan": {"lattice_angstrom": [[-1.923, 9.993, 0.0], [-7.693, -6.662, 0.0], [-1.19, 1.282, 38.021]], "species": ["Y", "Y", "Y", "Y", "Si", "Rh", "Rh", "Rh", "Rh", "Rh", "Rh", "Rh", "Si", "Si", "Si", "Si", "Rh", "Si", "Rh", "Si", "Si", "Rh", "Rh", "Rh", "Rh", "Si", "Si", "Rh", "Rh", "Si", "Rh", "Si", "Si", "Rh", "Si", "Rh", "Y", "Rh", "Si", "Si", "Si", "Si", "Si", "Si", "Si", "Si", "Si", "Si", "Si", "Si", "Si", "Si", "Si", "Si", "Si", "Si", "Si", "Si", "Si", "Si", "Si", "Si", "Si", "Si", "Si", "Si", "Si", "Si", "Si", "Si", "Si", "Si", "Si", "Si", "Si", "Si", "Si", "Si", "Si", "Si", "Si", "Si", "Si", "Si", "Si", "Si", "Si", "Si", "Si", "Si", "Si", "Si", "Si", "Si", "Si", "Si", "Si", "Si", "Si", "Si", "Si", "Si", "Si", "Si", "Si", "Si", "Si", "Si", "Si", "Si", "Si", "Si", "Si", "Si", "Si", "Si", "Si", "Si", "Si", "Si", "Si", "Si", "Y", "Rh", "Si", "Si", "Si", "Si", "Rh", "Rh", "Rh", "Rh", "Si", "Si", "Rh", "Rh", "Rh", "Rh", "Rh", "Rh", "Rh", "Si", "Si", "Si", "Si", "Si", "Si", "Si", "Si", "Rh", "Rh", "Rh", "Rh", "Rh", "Rh", "Rh", "Rh", "Y", "Y", "Y", "Y", "Rh", "Rh", "Rh", "Rh", "Rh", "Rh", "Rh", "Rh", "Rh", "Rh", "Rh", "Rh", "Rh", "Rh", "Rh", "Rh", "Rh", "Rh", "Rh", "Rh", "Y", "Y", "Y", "Y", "Rh", "Rh", "Rh", "Rh", "Rh", "Rh", "Rh", "Rh", "Rh", "Rh", "Rh", "Rh"], "cartesian_positions_angstrom": [[-3.876, -1.305, -15.333], [-7.734, -4.754, -15.28], [-4.808, 3.795, -15.164], [-8.809, 0.199, -15.125], [-5.868, 0.89, -14.767], [-2.929, 1.41, -14.454], [-4.205, 6.6, -14.36], [-2.712, 9.268, -14.276], [-7.5, 2.815, -14.347], [-6.583, -1.466, -14.263], [-5.174, -4.253, -14.066], [-1.662, 3.998, -14.151], [-2.609, -0.404, -12.868], [-3.008, 5.456, -12.891], [-3.353, 2.89, -12.742], [-7.071, -3.161, -12.75], [-4.221, -2.282, -12.612], [-8.398, 4.316, -12.704], [-4.789, 0.563, -12.634], [-8.616, 1.664, -12.62], [-6.046, 2.474, -12.55], [-1.071, 1.704, -12.282], [-5.137, 4.597, -12.172], [-8.463, -0.926, -12.131], [-3.196, 7.813, -11.951], [-6.082, -1.112, -11.677], [-1.532, 3.711, -11.076], [-5.572, -4.07, -10.889], [-6.915, 1.075, -10.84], [-5.152, 6.674, -10.726], [-8.988, 3.045, -10.669], [-1.636, 0.201, -10.469], [-6.642, 3.685, -10.384], [-3.602, -0.828, -10.497], [-1.442, 7.247, -10.302], [-3.017, 5.518, -10.348], [-4.021, 2.228, -9.983], [-0.817, 2.096, -9.364], [-5.811, -3.442, -8.551], [-1.981, 3.999, -8.609], [-7.646, 0.118, -8.353], [-3.871, 6.607, -8.282], [-9.54, 3.246, -8.267], [-3.811, -0.143, -8.253], [-5.872, 3.406, -8.114], [-3.938, -2.343, -7.499], [-7.623, -2.126, -7.579], [-3.917, 4.466, -7.411], [-1.912, 1.02, -7.49], [-5.736, 1.133, -7.489], [-1.956, 7.726, -7.427], [-7.777, 4.498, -7.39], [-7.693, -2.221, -5.104], [-1.923, 7.773, -5.104], [-5.77, 1.11, -5.104], [-7.693, 4.442, -5.104], [-1.923, 1.11, -5.104], [-3.846, 4.442, -5.104], [-3.846, -2.221, -5.104], [-5.77, -1.11, -4.318], [-7.693, 2.221, -4.318], [-3.846, 2.221, -4.318], [-5.77, 5.552, -4.318], [-7.693, -4.442, -4.318], [-1.923, 5.552, -4.318], [-1.923, -1.11, -4.318], [-5.77, -1.11, -1.963], [-7.693, 2.221, -1.963], [-3.846, 2.221, -1.963], [-5.77, 5.552, -1.963], [-7.693, -4.442, -1.963], [-1.923, 5.552, -1.963], [-1.923, -1.11, -1.963], [-3.846, 0.0, -1.178], [-5.77, 3.331, -1.178], [-1.923, 3.331, -1.178], [-3.846, 6.662, -1.178], [-5.77, -3.331, -1.178], [-7.693, 0.0, -1.178], [-1.923, 9.993, -1.178], [-3.846, 0.0, 1.178], [-5.77, 3.331, 1.178], [-1.923, 3.331, 1.178], [-3.846, 6.662, 1.178], [-5.77, -3.331, 1.178], [-7.693, 0.0, 1.178], [-1.923, 9.993, 1.178], [-1.923, 1.11, 1.963], [-3.846, 4.442, 1.963], [-7.693, -2.221, 1.963], [-1.923, 7.773, 1.963], [-3.846, -2.221, 1.963], [-5.77, 1.11, 1.963], [-7.693, 4.442, 1.963], [-1.923, 1.11, 4.318], [-3.846, 4.442, 4.318], [-7.693, -2.221, 4.318], [-1.923, 7.773, 4.318], [-3.846, -2.221, 4.318], [-5.77, 1.11, 4.318], [-7.693, 4.442, 4.318], [-7.693, -4.442, 5.104], [-1.923, 5.552, 5.104], [-5.77, -1.11, 5.104], [-7.693, 2.221, 5.104], [-1.923, -1.11, 5.104], [-3.846, 2.221, 5.104], [-5.77, 5.552, 5.104], [-7.642, 2.305, 7.438], [-1.856, -1.122, 7.447], [-7.584, -4.4, 7.465], [-5.854, -1.1, 7.463], [-5.624, 5.573, 7.45], [-3.891, 2.186, 7.481], [-1.905, 5.609, 7.49], [-3.859, -0.107, 8.147], [-1.953, 3.273, 8.146], [-5.569, -3.327, 8.3], [-9.541, 3.388, 8.309], [-5.733, 3.364, 8.355], [-3.775, 6.722, 8.422], [-7.754, 0.18, 8.409], [-7.727, -2.29, 9.821], [-4.282, 1.44, 9.927], [-6.301, -5.398, 10.42], [-3.814, -1.0, 10.442], [-2.283, 2.676, 10.518], [-2.184, 9.191, 10.573], [-5.933, 3.958, 10.635], [-5.088, -3.326, 10.711], [-3.87, 7.4, 10.736], [-8.515, 0.487, 10.816], [-6.456, 1.668, 10.816], [-3.861, 5.071, 10.947], [-5.957, -0.716, 11.397], [-2.155, 0.3, 11.492], [-7.824, -4.374, 11.944], [-1.926, 4.405, 12.238], [-8.229, 3.009, 12.241], [-4.806, 1.371, 12.668], [-5.262, 5.786, 12.738], [-2.287, 6.731, 12.756], [-4.627, -2.086, 12.839], [-7.24, -2.16, 12.789], [-5.666, -4.656, 12.962], [-7.312, 0.722, 12.96], [-1.929, -1.429, 13.003], [-5.642, 3.465, 13.02], [-2.542, 2.16, 12.989], [-2.089, 0.455, 14.472], [-8.128, -0.756, 14.484], [-5.97, -2.86, 14.606], [-6.821, 2.235, 14.602], [-3.223, -2.23, 14.686], [-3.946, 3.002, 14.67], [-3.196, 5.604, 14.626], [-6.933, -5.636, 14.638], [-5.029, -0.007, 15.268], [-1.141, 3.261, 15.357], [-2.069, 8.308, 15.339], [-5.998, 5.005, 15.575], [-7.408, 0.762, 16.928], [-3.554, 4.125, 17.049], [-6.47, -4.213, 17.006], [-2.626, -0.881, 16.99], [-0.701, 0.78, 16.89], [-4.58, -2.495, 17.093], [-1.677, 5.818, 16.998], [-5.486, 2.446, 16.963], [-7.911, 3.268, 16.914], [-4.072, 6.638, 16.971], [-6.981, -1.723, 16.924], [-3.106, 1.612, 16.925], [-6.94, 2.182, 19.076], [-3.134, 5.622, 19.201], [-6.115, -2.751, 19.181], [-2.096, 0.536, 19.112], [-7.007, -5.622, 19.12], [-3.088, -2.312, 19.191], [-7.892, -0.652, 19.135], [-4.074, 2.719, 19.131], [-2.131, 8.293, 19.097], [-6.028, 4.964, 19.177], [-1.237, 3.289, 19.063], [-5.008, -0.042, 19.014], [-7.457, 0.78, 21.231], [-3.582, 4.116, 21.297], [-6.51, -4.223, 21.304], [-2.651, -0.883, 21.326], [-0.717, 0.73, 21.319], [-4.596, -2.55, 21.259], [-1.678, 5.786, 21.298], [-5.522, 2.488, 21.32], [-7.934, 3.283, 21.202], [-4.109, 6.596, 21.441], [-7.009, -1.747, 21.46], [-3.116, 1.603, 21.231]]}}], "notes_on_the_results": {"notes": ["the chemical potentials given are in the middle of the range that the two crystals allow; the search could add or remove atoms at those, as if from a reservoir, and the interface energy includes what that gained; had the two crystals been their only source, with pure elements left over, the same cells would give about −3.1 J/m², or less if those elements reacted in turn", "in all of its cells the two crystals have mixed, so the interface isn't abrupt: the barrier there is that of the mixed layer found, and not of the contact's own crystal and face, and the interface energy includes the heat of that reaction, as far as this thin cell and short search let it go"]}, "run_times": ["structure search with the learned potential PET-MAD, 6 runs (133 to 257 atoms): 721 to 1,343 s each on 16 vCPUs (AMD EPYC, Intel Xeon).", "r²SCAN relaxation in our DFT code (257 atoms): 419 s on 60 vCPUs (AMD EPYC).", "r²SCAN single point in our DFT code (257 atoms): 457 s on 60 vCPUs (AMD EPYC).", "r²SCAN relaxation in our DFT code, 3 runs (133 to 197 atoms): 164 to 596 s each on 16 vCPUs (AMD EPYC, Intel Xeon).", "r²SCAN single point in our DFT code, 2 runs (133 to 135 atoms): 130 to 159 s each on 16 vCPUs (Intel Xeon).", "r²SCAN single point in our DFT code (197 atoms): 161 s on 60 vCPUs (AMD EPYC)."]}